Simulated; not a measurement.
{"material": "amorphous Zn₀.₇Ti₀.₃O₁.₁₁N₀.₁₂ on monolayer MoTe₂", "family": "amorphous insulators on monolayer channels", "design": {"channel": "MoTe2", "host": "Zn", "guest": "Ti", "share": 0.3, "nitrogen": 0.1}, "what": "one periodic stack of amorphous Zn₀.₇Ti₀.₃O₁.₁₁N₀.₁₂ and monolayer MoTe₂, with two interfaces", "formula": "Mo12Ti23Zn54H8N10O89Te24", "method": "A stack is periodic, with one perfect trigonal prismatic sheet of 12 formula units between the two faces of a film of the insulator. The film was melted and quenched alone by the learned potential PET-MAD, with every mass set to 25 u, and four hydrogens on each face, which extra anions balance (two H₂O in an oxide). Restraints kept it within 21 Å, the anions apart, and each hydrogen on an anion near its face. That potential, with D3's dispersion, laid the sheet on the film and set the stack's height. Then r²SCAN+rVV10 relaxed its atoms for up to about eight steps at Γ, and r²SCAN at one other k-point lined up the sheet and the film's middle by the potentials at their atoms. The insulator's edges are medians over 6 cells of the glass alone, which PET-MAD quenched and r²SCAN relaxed. They are from PBE0 with 1/ε∞ of exact exchange, in one snapshot of PET-MAD's zero-point and 300 K vibrations. The sheet is cut from the 2H crystal, as r²SCAN+rVV10 relaxes that. Its edges are the free sheet's in HSE06, each moved as spin–orbit coupling moves r²SCAN's. The code is our DFT code, but for the crystal, the spin–orbit shifts and the glass's ε∞, which are VASP's.", "check_against_measurements": {"summary": "This method failed its check, against 20 barriers for holes by photoemission on MoS₂ and WS₂ of one or more layers. A change of insulator was 1.31 eV off (root mean square), where 0.5 was allowed and predicting no change gives 1.28. The values were 1.0 eV off, and the worst, one each of TiO₂ and ZnO, 2.5 eV. Three changes of channel on silica were 0.95 eV off, against 0.57. Six conduction edges by internal photoemission were from 0.4 eV too low to 1.4 eV too high. These figures are from before hydrogen was tethered to the anions in the melt. The channel's gap, which the barrier for electrons subtracts, is unchecked, as are the density, the permittivity and the bonds.", "properties": {}}, "caveats": ["The barriers rest on the dipoles of the film's faces, which the potential and the assumed amount of hydrogen set, and the standard errors leave that out. The potential feels no long-range field, and nothing keeps a film unpolarised. So a stack's barriers are for the film's middle, between faces whose own can differ by 2 eV. An insulator that is grown on a sheet may meet it quite differently, and its screening of the sheet's gap isn't included.", "A stack has a gap if r²SCAN gives it over 0.3 eV at its one k-point. The others are averaged in, and the mean is unsound if they are the majority.", "By our own rule, a cell is partly crystallised if its cations' strongest Bragg peak is over half a perfect crystal's. Glassy ones have 0.15 to 0.4 of it, and some lie between.", "The hybrid's gaps of these glasses can miss those of real films by about 2 eV either way. Silica's is 9.9 eV against a measured 8.9 (Afanas'ev and Stesmans, 2000).", "The quick quench leaves defects in some films, such as molecules of water, or silicon with under four anions."], "this_stack": {"electron_barrier_ev": 1.051, "hole_barrier_ev": 1.52, "r2scan_gap_at_one_k_point_ev": 1.365}, "mean_of_all_stacks": {"electron_barrier_ev": 0.998, "hole_barrier_ev": 1.577, "percent_with_a_gap": 100.0}, "partly_crystallised": false, "strongest_bragg_peak_of_the_cations": 0.298, "closest_pair_across_without_hydrogen": {"atoms": "Te–Zn", "angstrom": 3.04}, "hydrogens_on_no_anion": 0, "oxygens_with_two_or_more_hydrogens": 0, "quench_ps": 16.2, "structure_from_learned_potential": {"lattice_angstrom": [[12.271, 0.0, 0.0], [-6.135, 10.627, 0.0], [0.0, 0.0, 27.418]], "sites_fractional": [["Mo", 0.1486, 0.6595, 0.0719], ["Te", 0.8135, 0.3251, 0.0072], ["Te", 0.8164, 0.3305, 0.1371], ["Mo", 0.3153, 0.9938, 0.0732], ["Te", 0.9818, 0.6607, 0.0069], ["Te", 0.9827, 0.6586, 0.1381], ["Mo", 0.1465, 0.1568, 0.0718], ["Te", 0.8142, 0.8265, 0.0103], ["Te", 0.8137, 0.8251, 0.1397], ["Mo", 0.3142, 0.4931, 0.0715], ["Te", 0.9797, 0.1574, 0.007], ["Te", 0.9841, 0.1613, 0.1384], ["Mo", 0.4824, 0.8259, 0.0731], ["Te", 0.148, 0.4926, 0.006], ["Te", 0.1494, 0.4942, 0.1376], ["Mo", 0.482, 0.3261, 0.0723], ["Te", 0.148, 0.9903, 0.0073], ["Te", 0.1486, 0.9934, 0.1388], ["Mo", 0.6459, 0.6581, 0.0737], ["Te", 0.3142, 0.3241, 0.0062], ["Te", 0.3121, 0.3246, 0.1356], ["Mo", 0.8148, 0.9939, 0.0745], ["Te", 0.4818, 0.6597, 0.007], ["Te", 0.4789, 0.6577, 0.1387], ["Mo", 0.6482, 0.1598, 0.0737], ["Te", 0.3168, 0.8278, 0.0071], ["Te", 0.3154, 0.8255, 0.1374], ["Mo", 0.8148, 0.4946, 0.0719], ["Te", 0.4828, 0.1591, 0.0078], ["Te", 0.4809, 0.1607, 0.1392], ["Mo", 0.9825, 0.8262, 0.074], ["Te", 0.6472, 0.4934, 0.0069], ["Te", 0.6481, 0.492, 0.1383], ["Mo", 0.9823, 0.3269, 0.0722], ["Te", 0.6495, 0.9933, 0.0085], ["Te", 0.647, 0.9921, 0.1396], ["N", 0.3344, 0.1006, 0.5643], ["O", 0.9836, 0.9687, 0.3676], ["Zn", 0.2347, 0.5713, 0.6431], ["N", 0.365, 0.3446, 0.4201], ["Zn", 0.4358, 0.5535, 0.5685], ["O", 0.3797, 0.8734, 0.621], ["N", 0.0372, 0.5452, 0.4144], ["N", 0.9139, 0.985, 0.7113], ["O", 0.6788, 0.9115, 0.6251], ["O", 0.829, 0.4626, 0.3107], ["O", 0.5354, 0.6073, 0.4069], ["O", 0.753, 0.5401, 0.5836], ["O", 0.3051, 0.2852, 0.8593], ["O", 0.2341, 0.8187, 0.7497], ["O", 0.8095, 0.798, 0.5431], ["O", 0.1493, 0.3437, 0.3952], ["Zn", 0.7424, 0.6996, 0.2953], ["Zn", 0.6886, 0.5998, 0.43], ["Zn", 0.9278, 0.84, 0.4843], ["Zn", 0.9959, 0.9364, 0.8718], ["O", 0.6403, 0.0339, 0.3231], ["Zn", 0.9442, 0.6087, 0.6481], ["Zn", 0.2525, 0.3133, 0.2821], ["O", 0.828, 0.4303, 0.6607], ["Zn", 0.9788, 0.8145, 0.5915], ["Zn", 0.6893, 0.4029, 0.6992], ["O", 0.3424, 0.2355, 0.6814], ["Ti", 0.577, 0.8579, 0.7678], ["O", 0.4083, 0.1019, 0.891], ["O", 0.0709, 0.1887, 0.3022], ["O", 0.5118, 0.7814, 0.3439], ["O", 0.3506, 0.0041, 0.4766], ["O", 0.707, 0.8982, 0.8086], ["Zn", 0.3673, 0.2324, 0.3747], ["O", 0.1748, 0.5356, 0.7439], ["Zn", 0.381, 0.6551, 0.855], ["Ti", 0.4809, 0.1395, 0.5282], ["Ti", 0.5442, 0.1108, 0.8591], ["Zn", 0.7397, 0.375, 0.5938], ["Zn", 0.4864, 0.5573, 0.2927], ["O", 0.4106, 0.7575, 0.7907], ["O", 0.2926, 0.552, 0.4471], ["O", 0.1492, 0.0556, 0.8953], ["O", 0.1148, 0.3803, 0.6518], ["Ti", 0.0591, 0.797, 0.2775], ["O", 0.1915, 0.4084, 0.2446], ["O", 0.646, 0.0748, 0.8963], ["Ti", 0.3789, 0.9909, 0.4148], ["Zn", 0.7096, 0.6293, 0.6387], ["Zn", 0.6305, 0.9625, 0.4867], ["N", 0.8462, 0.2974, 0.5788], ["O", 0.5683, 0.0495, 0.5317], ["Zn", 0.5985, 0.5836, 0.7485], ["O", 0.249, 0.6782, 0.3166], ["Ti", 0.3537, 0.6095, 0.745], ["O", 0.4771, 0.8463, 0.2538], ["O", 0.6993, 0.45, 0.4035], ["O", 0.8801, 0.6801, 0.2705], ["Zn", 0.4785, 0.2961, 0.2572], ["O", 0.0037, 0.3054, 0.4923], ["O", 0.6157, 0.6709, 0.5911], ["O", 0.2298, 0.9497, 0.8283], ["O", 0.605, 0.7115, 0.2615], ["O", 0.7223, 0.4488, 0.7689], ["O", 0.1668, 0.0078, 0.7304], ["Ti", 0.3493, 0.4746, 0.4009], ["Zn", 0.729, 0.126, 0.5658], ["Zn", 0.4259, 0.4188, 0.6674], ["O", 0.8053, 0.6135, 0.4835], ["Zn", 0.2496, 0.0363, 0.3085], ["Zn", 0.8365, 0.8669, 0.765], ["N", 0.3651, 0.3941, 0.6011], ["Zn", 0.298, 0.7031, 0.4586], ["O", 0.0797, 0.5857, 0.626], ["O", 0.8335, 0.814, 0.8892], ["Zn", 0.3319, 0.8625, 0.8136], ["O", 0.5046, 0.016, 0.804], ["Zn", 0.1026, 0.4392, 0.4421], ["Ti", 0.8682, 0.9646, 0.4124], ["O", 0.2545, 0.7592, 0.5166], ["O", 0.3877, 0.0253, 0.6903], ["O", 0.049, 0.7995, 0.447], ["O", 0.6159, 0.278, 0.2741], ["Zn", 0.1462, 0.613, 0.5577], ["O", 0.733, 0.8206, 0.3399], ["O", 0.0773, 0.1553, 0.5703], ["Zn", 0.1563, 0.3681, 0.7186], ["Ti", 0.6664, 0.406, 0.3367], ["O", 0.8932, 0.7318, 0.6499], ["O", 0.6078, 0.5063, 0.6866], ["Ti", 0.6883, 0.8456, 0.5664], ["Zn", 0.3184, 0.9987, 0.6208], ["O", 0.0025, 0.9354, 0.8017], ["O", 0.7789, 0.7905, 0.4293], ["O", 0.3677, 0.1941, 0.7891], ["O", 0.3034, 0.7512, 0.8711], ["Zn", 0.7731, 0.988, 0.6871], ["O", 0.3321, 0.2162, 0.3007], ["O", 0.5324, 0.6656, 0.8825], ["Zn", 0.5508, 0.0779, 0.7287], ["Zn", 0.0569, 0.0903, 0.7548], ["Ti", 0.3235, 0.3601, 0.8026], ["Zn", 0.0215, 0.9434, 0.6759], ["Zn", 0.3038, 0.8325, 0.6881], ["Zn", 0.1023, 0.6291, 0.7619], ["Zn", 0.0208, 0.2988, 0.2433], ["O", 0.5712, 0.2667, 0.574], ["O", 0.5035, 0.4381, 0.792], ["O", 0.7963, 0.9739, 0.2685], ["O", 0.5604, 0.0872, 0.4163], ["O", 0.3284, 0.5111, 0.8123], ["O", 0.9926, 0.5335, 0.5206], ["Ti", 0.0273, 0.2552, 0.3532], ["Ti", 0.712, 0.6145, 0.5366], ["O", 0.0911, 0.7857, 0.3395], ["Zn", 0.0864, 0.903, 0.3912], ["Zn", 0.7977, 0.3214, 0.2692], ["O", 0.7433, 0.6957, 0.7892], ["O", 0.7631, 0.2667, 0.3796], ["O", 0.3534, 0.4716, 0.7193], ["Zn", 0.3967, 0.796, 0.5621], ["O", 0.2713, 0.0403, 0.3835], ["Zn", 0.9601, 0.6121, 0.4587], ["Zn", 0.1538, 0.685, 0.3748], ["Zn", 0.1847, 0.8667, 0.498], ["Zn", 0.5429, 0.1215, 0.3137], ["O", 0.9604, 0.0208, 0.4656], ["O", 0.3066, 0.6077, 0.5773], ["Zn", 0.1854, 0.3058, 0.6032], ["O", 0.313, 0.823, 0.4089], ["Ti", 0.7052, 0.0862, 0.3821], ["N", 0.8468, 0.2124, 0.2442], ["Zn", 0.9669, 0.1336, 0.5174], ["Zn", 0.412, 0.2728, 0.5893], ["Ti", 0.5661, 0.3268, 0.7886], ["N", 0.0096, 0.6997, 0.7839], ["O", 0.337, 0.4759, 0.3304], ["Ti", 0.2853, 0.1159, 0.8588], ["Ti", 0.1159, 0.8743, 0.7793], ["Zn", 0.9648, 0.3892, 0.6314], ["Ti", 0.6504, 0.2795, 0.428], ["O", 0.7641, 0.3106, 0.4757], ["Zn", 0.4685, 0.3778, 0.4735], ["Zn", 0.5164, 0.8617, 0.658], ["O", 0.1902, 0.7976, 0.2448], ["O", 0.5498, 0.7107, 0.7387], ["Ti", 0.6185, 0.7781, 0.39], ["O", 0.5517, 0.5224, 0.5117], ["Ti", 0.9034, 0.3635, 0.5153], ["O", 0.8796, 0.1224, 0.3801], ["O", 0.0185, 0.3828, 0.3221], ["Zn", 0.1583, 0.0582, 0.5664], ["Zn", 0.6879, 0.7519, 0.8465], ["O", 0.1316, 0.9462, 0.6288], ["Zn", 0.2029, 0.5109, 0.3003], ["Ti", 0.3413, 0.1303, 0.7228], ["Ti", 0.3315, 0.822, 0.2805], ["O", 0.5356, 0.2481, 0.3625], ["O", 0.3745, 0.9763, 0.3078], ["Ti", 0.6144, 0.8537, 0.2898], ["O", 0.0833, 0.9535, 0.2748], ["Zn", 0.9549, 0.0032, 0.3005], ["N", 0.6168, 0.9709, 0.7143], ["O", 0.0636, 0.8895, 0.5343], ["O", 0.3609, 0.7013, 0.6861], ["O", 0.6172, 0.2739, 0.841], ["O", 0.6238, 0.5161, 0.3145], ["Zn", 0.9215, 0.4367, 0.3666], ["N", 0.6789, 0.942, 0.422], ["O", 0.5469, 0.8081, 0.531], ["O", 0.5529, 0.237, 0.7301], ["O", 0.5216, 0.2527, 0.4733], ["O", 0.4361, 0.4219, 0.2422], ["Zn", 0.84, 0.6124, 0.7878], ["O", 0.1648, 0.2621, 0.7679], ["O", 0.7823, 0.0159, 0.5358], ["H", 0.4163, 0.4383, 0.21], ["H", 0.8054, 0.1808, 0.2111], ["H", 0.8605, 0.5951, 0.2833], ["H", 0.8109, 0.0609, 0.2614], ["H", 0.2752, 0.7604, 0.9027], ["H", 0.8151, 0.8103, 0.9237], ["H", 0.6878, 0.0338, 0.8818], ["H", 0.5123, 0.5801, 0.8883]]}, "structure_after_r2scan": {"lattice_angstrom": [[12.271, 0.0, 0.0], [-6.135, 10.627, 0.0], [0.0, 0.0, 27.418]], "sites_fractional": [["Mo", 0.1449, 0.6992, 0.0749], ["Te", 0.8257, 0.3801, 0.016], ["Te", 0.8289, 0.3839, 0.1357], ["Mo", 0.3279, 0.0629, 0.0754], ["Te", 0.9937, 0.7153, 0.0065], ["Te", 0.9942, 0.7148, 0.1434], ["Mo", 0.1464, 0.1978, 0.0729], ["Te", 0.827, 0.8812, 0.0169], ["Te", 0.8266, 0.879, 0.136], ["Mo", 0.3263, 0.5646, 0.0735], ["Te", 0.9917, 0.2131, 0.0064], ["Te", 0.9987, 0.2136, 0.1416], ["Mo", 0.5082, 0.8794, 0.0756], ["Te", 0.1582, 0.5475, 0.0059], ["Te", 0.1614, 0.549, 0.1435], ["Mo", 0.5106, 0.382, 0.0745], ["Te", 0.1627, 0.0457, 0.0061], ["Te", 0.1612, 0.0494, 0.1434], ["Mo", 0.6437, 0.6977, 0.0752], ["Te", 0.3288, 0.3822, 0.0129], ["Te", 0.3257, 0.3818, 0.1305], ["Mo", 0.8268, 0.0619, 0.0762], ["Te", 0.4946, 0.7163, 0.006], ["Te", 0.4913, 0.7112, 0.1437], ["Mo", 0.6454, 0.1994, 0.0772], ["Te", 0.3277, 0.8808, 0.015], ["Te", 0.3274, 0.8804, 0.135], ["Mo", 0.8268, 0.564, 0.075], ["Te", 0.4961, 0.2137, 0.0073], ["Te", 0.4916, 0.216, 0.1444], ["Mo", 0.0102, 0.8816, 0.0755], ["Te", 0.6608, 0.5482, 0.0061], ["Te", 0.6606, 0.5482, 0.1437], ["Mo", 0.0097, 0.3816, 0.0751], ["Te", 0.6607, 0.0484, 0.0086], ["Te", 0.658, 0.0432, 0.1443], ["N", 0.3343, 0.0896, 0.5636], ["O", 0.989, 0.9642, 0.3652], ["Zn", 0.2308, 0.5586, 0.6428], ["N", 0.3684, 0.3372, 0.4205], ["Zn", 0.4366, 0.546, 0.5702], ["O", 0.3745, 0.86, 0.6195], ["N", 0.0412, 0.537, 0.4146], ["N", 0.9071, 0.9685, 0.7107], ["O", 0.6792, 0.9317, 0.6193], ["O", 0.8271, 0.4565, 0.3127], ["O", 0.538, 0.6003, 0.4077], ["O", 0.7543, 0.5339, 0.5842], ["O", 0.3009, 0.2707, 0.8586], ["O", 0.2257, 0.8031, 0.7488], ["O", 0.7953, 0.7809, 0.5376], ["O", 0.1508, 0.3322, 0.3948], ["Zn", 0.7441, 0.6962, 0.2958], ["Zn", 0.6926, 0.5915, 0.4264], ["Zn", 0.9262, 0.8329, 0.4836], ["Zn", 0.9856, 0.9196, 0.8717], ["O", 0.6396, 0.026, 0.3226], ["Zn", 0.9369, 0.5917, 0.6464], ["Zn", 0.2555, 0.3076, 0.2819], ["O", 0.8229, 0.4148, 0.6604], ["Zn", 0.9862, 0.8002, 0.5933], ["Zn", 0.6849, 0.3886, 0.6991], ["O", 0.3356, 0.2216, 0.6829], ["Ti", 0.5725, 0.8397, 0.7662], ["O", 0.4009, 0.0862, 0.8914], ["O", 0.0739, 0.1841, 0.3011], ["O", 0.514, 0.7713, 0.3435], ["O", 0.3496, 0.9928, 0.4771], ["O", 0.7012, 0.8812, 0.8078], ["Zn", 0.3669, 0.2227, 0.3747], ["O", 0.1696, 0.5219, 0.7425], ["Zn", 0.3752, 0.6428, 0.8538], ["Ti", 0.4823, 0.1295, 0.5276], ["Ti", 0.5365, 0.0971, 0.8588], ["Zn", 0.7389, 0.3635, 0.5929], ["Zn", 0.4883, 0.5492, 0.2904], ["O", 0.407, 0.7449, 0.7895], ["O", 0.2925, 0.5418, 0.4465], ["O", 0.1409, 0.0393, 0.8927], ["O", 0.1113, 0.3673, 0.6512], ["Ti", 0.0586, 0.7888, 0.2756], ["O", 0.1967, 0.4067, 0.2452], ["O", 0.6396, 0.0578, 0.8937], ["Ti", 0.3797, 0.9827, 0.4151], ["Zn", 0.7072, 0.6201, 0.6386], ["Zn", 0.6342, 0.9606, 0.4864], ["N", 0.8387, 0.2764, 0.5791], ["O", 0.5695, 0.0412, 0.5328], ["Zn", 0.5952, 0.568, 0.7488], ["O", 0.2531, 0.6745, 0.3167], ["Ti", 0.3481, 0.5952, 0.7439], ["O", 0.478, 0.8394, 0.2533], ["O", 0.6961, 0.4386, 0.4027], ["O", 0.879, 0.6728, 0.2715], ["Zn", 0.4712, 0.2783, 0.2517], ["O", 0.0015, 0.292, 0.4916], ["O", 0.6137, 0.6756, 0.5973], ["O", 0.2229, 0.9339, 0.8277], ["O", 0.6079, 0.707, 0.2613], ["O", 0.7149, 0.4363, 0.7689], ["O", 0.1579, 0.9915, 0.7308], ["Ti", 0.3526, 0.4668, 0.401], ["Zn", 0.7244, 0.0961, 0.5754], ["Zn", 0.4229, 0.4054, 0.6676], ["O", 0.8005, 0.5944, 0.4819], ["Zn", 0.2489, 0.0276, 0.3076], ["Zn", 0.8279, 0.8507, 0.7647], ["N", 0.3633, 0.3838, 0.6012], ["Zn", 0.2893, 0.6897, 0.457], ["O", 0.0743, 0.5704, 0.6249], ["O", 0.8246, 0.8027, 0.893], ["Zn", 0.3255, 0.8485, 0.812], ["O", 0.4935, 0.006, 0.803], ["Zn", 0.102, 0.4259, 0.4418], ["Ti", 0.871, 0.9562, 0.4096], ["O", 0.2461, 0.7441, 0.5156], ["O", 0.3822, 0.0108, 0.6901], ["O", 0.0459, 0.7893, 0.4466], ["O", 0.6134, 0.2739, 0.2747], ["Zn", 0.1399, 0.5964, 0.5566], ["O", 0.738, 0.8209, 0.3398], ["O", 0.0761, 0.1427, 0.5695], ["Zn", 0.151, 0.3535, 0.7179], ["Ti", 0.6621, 0.3979, 0.3354], ["O", 0.8935, 0.7209, 0.6506], ["O", 0.6054, 0.4941, 0.6862], ["Ti", 0.6823, 0.8353, 0.5639], ["Zn", 0.3207, 0.9904, 0.6203], ["O", 0.9933, 0.9176, 0.8017], ["O", 0.784, 0.7807, 0.4264], ["O", 0.3624, 0.1756, 0.7892], ["O", 0.2978, 0.7392, 0.87], ["Zn", 0.7683, 0.9754, 0.6853], ["O", 0.3325, 0.2071, 0.2998], ["O", 0.5238, 0.6496, 0.8824], ["Zn", 0.5443, 0.0623, 0.7294], ["Zn", 0.0499, 0.075, 0.7546], ["Ti", 0.3166, 0.3468, 0.8023], ["Zn", 0.0178, 0.9289, 0.6756], ["Zn", 0.2979, 0.8173, 0.6875], ["Zn", 0.0969, 0.6143, 0.762], ["Zn", 0.0242, 0.3044, 0.2462], ["O", 0.5712, 0.2616, 0.572], ["O", 0.4947, 0.4213, 0.7909], ["O", 0.7992, 0.9713, 0.2676], ["O", 0.561, 0.0774, 0.4165], ["O", 0.3226, 0.4984, 0.8114], ["O", 0.9832, 0.5151, 0.5211], ["Ti", 0.029, 0.2473, 0.3525], ["Ti", 0.713, 0.602, 0.5341], ["O", 0.0933, 0.7795, 0.3379], ["Zn", 0.0863, 0.893, 0.3903], ["Zn", 0.7937, 0.3196, 0.2681], ["O", 0.7364, 0.6804, 0.791], ["O", 0.764, 0.257, 0.3795], ["O", 0.3466, 0.4571, 0.7186], ["Zn", 0.3899, 0.7819, 0.5602], ["O", 0.2718, 0.0301, 0.3827], ["Zn", 0.9606, 0.6003, 0.4589], ["Zn", 0.1533, 0.6768, 0.3735], ["Zn", 0.1823, 0.8572, 0.4976], ["Zn", 0.5433, 0.1145, 0.3131], ["O", 0.9627, 0.0105, 0.4632], ["O", 0.3021, 0.5951, 0.5765], ["Zn", 0.1834, 0.2934, 0.6026], ["O", 0.3136, 0.8154, 0.4083], ["Ti", 0.7066, 0.0783, 0.3815], ["N", 0.8504, 0.2162, 0.2445], ["Zn", 0.966, 0.1212, 0.5162], ["Zn", 0.4127, 0.265, 0.5871], ["Ti", 0.5592, 0.3112, 0.788], ["N", 0.0041, 0.6827, 0.7867], ["O", 0.3415, 0.4702, 0.3307], ["Ti", 0.2802, 0.1018, 0.8579], ["Ti", 0.1073, 0.8574, 0.78], ["Zn", 0.9606, 0.3732, 0.63], ["Ti", 0.6478, 0.2695, 0.4273], ["O", 0.7606, 0.2965, 0.4754], ["Zn", 0.4659, 0.3691, 0.4762], ["Zn", 0.5141, 0.8588, 0.6554], ["O", 0.1873, 0.7849, 0.2433], ["O", 0.5443, 0.6932, 0.7375], ["Ti", 0.6215, 0.7708, 0.39], ["O", 0.5472, 0.513, 0.5156], ["Ti", 0.8968, 0.3442, 0.5158], ["O", 0.8801, 0.1127, 0.3785], ["O", 0.0234, 0.3778, 0.3224], ["Zn", 0.1584, 0.0468, 0.5664], ["Zn", 0.6819, 0.7375, 0.8483], ["O", 0.1325, 0.9356, 0.6292], ["Zn", 0.2113, 0.5088, 0.3011], ["Ti", 0.3331, 0.1137, 0.7231], ["Ti", 0.3309, 0.8154, 0.2788], ["O", 0.535, 0.237, 0.3627], ["O", 0.3751, 0.9712, 0.3042], ["Ti", 0.615, 0.8483, 0.2896], ["O", 0.0844, 0.9458, 0.2725], ["Zn", 0.9585, 0.9981, 0.2977], ["N", 0.6113, 0.9555, 0.7137], ["O", 0.0577, 0.8749, 0.5347], ["O", 0.3568, 0.6894, 0.6857], ["O", 0.6112, 0.2599, 0.8407], ["O", 0.6248, 0.5142, 0.316], ["Zn", 0.9214, 0.4275, 0.367], ["N", 0.6807, 0.9336, 0.4216], ["O", 0.5427, 0.7977, 0.5289], ["O", 0.5483, 0.2232, 0.7297], ["O", 0.5192, 0.2424, 0.4724], ["O", 0.4365, 0.412, 0.241], ["Zn", 0.8341, 0.5985, 0.7897], ["O", 0.1591, 0.2471, 0.7673], ["O", 0.7836, 0.0033, 0.5326], ["H", 0.4035, 0.4214, 0.21], ["H", 0.8122, 0.1854, 0.2109], ["H", 0.859, 0.5886, 0.2852], ["H", 0.8131, 0.0576, 0.2611], ["H", 0.2769, 0.7556, 0.9019], ["H", 0.8076, 0.8152, 0.9265], ["H", 0.6811, 0.017, 0.8786], ["H", 0.5023, 0.5637, 0.8884]]}, "definitions": "The barrier for holes is the channel's valence edge less the insulator's, and that for electrons is the insulator's conduction edge less the channel's. By our own rule, the glass's valence edge passes over one filled level for every 20 anions, which in oxides usually puts it 0.2 to 0.7 eV under the highest, and with nitrogen can put it further. Its conduction edge passes over up to as many empty levels that are spread over fewer than ten atoms.", "run_times": ["r²SCAN and HSE06 on the channel in our DFT code, 2 runs (3 to 12 atoms): 17 to 235 s each on 16 vCPUs (AMD EPYC, Intel Xeon).", "melt, quench and vibrations of the glass with PET-MAD, 6 runs (127 atoms): 1,674 to 3,552 s each on 4 vCPUs (AMD EPYC, Intel Xeon).", "r²SCAN relaxation of the glass in our DFT code, 6 runs (127 atoms): 300 to 844 s each on 16 vCPUs (AMD EPYC, Intel Xeon).", "levels of the glass in our DFT code, once with HSE06 and twice with dielectric-dependent PBE0, 6 runs (127 atoms): 489 to 1,199 s each on 16 vCPUs (AMD EPYC, Intel Xeon).", "melt and quench of the film with PET-MAD, 16 runs (184 atoms): 2,825 to 3,711 s each on 4 vCPUs (AMD EPYC).", "relaxation of the sheet on the film with PET-MAD and D3, 16 runs (220 atoms): 609 to 1,200 s each on 4 vCPUs (AMD EPYC).", "r²SCAN+rVV10 relaxation of the stack in our DFT code, 16 runs (220 atoms): 137 to 630 s each on 16 vCPUs (AMD EPYC, Intel Xeon)."]}